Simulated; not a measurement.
{"formula": "BaSO4", "space_group": "Pnma", "property": "the elastic constants, and the bulk, shear and Young's moduli", "method": {"name": "small strains, starting from the crystal as relaxed in PBE+D3", "program": "our DFT code", "run_in": "PBE+D3", "as_run": ["Our DFT code strained the relaxed crystal, in PBE+D3."], "in_general": "The cell is strained slightly along each independent direction, its atoms are relaxed, and the elastic constants are read from the stresses, in the ground state's own method and magnetic order. The moduli are Hill's means for a dense polycrystal at 0 K. They say how a perfect crystal gives at first, and nothing of when it yields or breaks. Our DFT code, VASP or ABINIT gives the forces and stresses, and our own scripts fit the constants to them. Outside our DFT code they also relax the atoms, and they correct VASP's stress for its cutoff."}, "notes": ["Our DFT code strained the relaxed crystal, in PBE+D3."], "caution": "Some of these results are doubtful; see the notes after them.", "structure": {"cell": {"a": 8.896, "b": 5.483, "c": 7.185}, "sites": [["Ba", "4c", 0.1846, 0.25, 0.1575], ["S", "4c", 0.0631, 0.25, 0.6897], ["O", "4c", 0.1863, 0.25, 0.5488], ["O", "4c", 0.4119, 0.25, 0.8958], ["O", "8d", 0.0803, 0.0282, 0.8117]], "relaxed_in": "PBE+D3", "starting_structure": "a measured one from the Crystallography Open Database"}, "values": {"bulk_modulus_in_GPa": 55, "shear_modulus_in_GPa": 18, "Young's_modulus_in_GPa": 48}, "notes_on_the_results": {"notes": ["Elastic constants in GPa (atoms relaxed under strains of about 1%, x along a and y in the plane of a and b): C₁₁ = 91.0, C₁₂ = 48.2, C₁₃ = 34.7, C₂₂ = 77.2, C₂₃ = 30.8, C₃₃ = 104, C₄₄ = 5.0, C₅₅ = 27.9, C₆₆ = 21.6.", "A polycrystal, by Hill's mean: bulk modulus 55.2 GPa, shear modulus 17.5 GPa, Young's modulus 47.5 GPa, Poisson's ratio 0.36. The crystal is so anisotropic that the mean is only a rough guide, since Reuss's and Voigt's bounds put the shear modulus between 13.6 and 21.5 GPa."]}, "run_times": {"this_calculation": ["Our DFT code, PBE+D3 relaxation in a fixed cell for the elastic constants, 7 runs (24 atoms, 48 k-points): from 18 s (3 steps) to 60 s (8 steps) on 16 vCPUs (AMD EPYC), summing to 4.3 min."]}}